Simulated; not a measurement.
{"formula": "Cs4MnBr6", "space_group": "R-3c", "property": "electric field gradients and quadrupole couplings", "method": {"name": "r²SCAN+U+rVV10 (U = 1.7 eV on Mn)", "program": "dft", "known_error": "In our tests on 74 crystals, none a known magnet or with a U, 83 quadrupole couplings lay typically 10% from the measured ones, but small ones can be far off, and in four salts with nearly degenerate d orbitals Fe's Mössbauer splittings were mostly 1.6 to 3 times too large."}, "notes": ["The gradients are for atoms at rest. Vzz is the tensor's principal value of largest size. A coupling is the size of eQVzz/h, for the isotope's tabulated quadrupole moment Q (Stone, IAEA, INDC(NDS)-0833, 2021). A site's number counts its element's sites in the structure's order.", "The gradients are those of the magnetic state, whose order, uneven filling of the orbitals or slight distortion can give a site a gradient or an asymmetry that the structure's symmetry forbids. Where it makes a site's atoms differ, the largest is given. An NQR line leaves out the hyperfine field of that order, which would split it.", "The remaining notes are on the crystal's structure and ground state.", "In our tests on five chlorides and bromides, the gap in r²SCAN with a U was up to 1.5 eV too narrow.", "r²SCAN+U+rVV10 can choose the wrong magnetic order, or give one to a crystal that really has none."], "caution": "The crystal's structure or ground state is in some doubt; see the notes after the results.", "values": {"sites": {"Cs1": {"Vzz_1e21_V_per_m2": -13.0, "asymmetry": 0.0, "isotope": "133Cs", "quadrupole_coupling_size_MHz": 1.08, "highest_NQR_line_MHz": 0.231}, "Cs2": {"Vzz_1e21_V_per_m2": -6.3, "asymmetry": 0.09, "isotope": "133Cs", "quadrupole_coupling_size_MHz": 0.522, "highest_NQR_line_MHz": 0.112}, "Mn": {"Vzz_1e21_V_per_m2": -0.03, "asymmetry": 0.0, "isotope": "55Mn", "quadrupole_coupling_size_MHz": 0.238, "highest_NQR_line_MHz": 0.071}, "Br": {"Vzz_1e21_V_per_m2": 11.8, "asymmetry": 0.18, "Vzz_axis": "towards a neighbouring Mn", "isotope": "79Br", "quadrupole_coupling_size_MHz": 88.3, "highest_NQR_line_MHz": 44.4}}}, "structure": {"cell": {"a": 13.271, "c": 17.061}, "sites": [["Cs", "6a", 0, 0, 0.25], ["Cs", "18e", 0.3659, 0, 0.25], ["Mn", "6b", 0, 0, 0], ["Br", "36f", 0.0213, 0.1789, 0.4073]], "relaxed_in": "r²SCAN+U+rVV10 (U = 1.7 eV on Mn)", "starting_structure": "a guess, made by putting other elements into another crystal's structure, and relaxing or resizing it with learned potentials"}, "ground_state": {"method": "r²SCAN+U+rVV10", "program": "dft", "energy_above_hull_meV_per_atom": 21, "magnetic_order": "antiferromagnetic", "kind_of_order_is_decided_in_this_method": false}, "notes_on_the_results": {"notes": ["By Löwdin's projections, Br's p orbital along the axis of Vzz holds 1.80 electrons, and the two across it 1.84 each on average. These counts move charge from anions to cations, so they compare only between sites with like neighbours, and to about 0.03 electron. In our tests an imbalance of under 0.2 electron followed the gradient poorly.", "The remaining notes are on the crystal's structure and ground state.", "The magnetic order is undecided, since the lowest states are too close to rank with confidence. The spins lie 8.2 Å or more apart and hardly couple, so they would be paramagnetic at all but the lowest temperatures.", "The gap depends on the order: in r²SCAN+U+rVV10 and on the same k-points, another state, with a net moment of 5.0 μB per formula unit, has a gap that is 0.17 eV narrower."]}, "run_times": {"this_property": ["r²SCAN+U+rVV10 single point with electric field gradients (22 atoms, 54 k-points, spin-polarised): 34 s on 16 vCPUs (Intel Xeon).", "r²SCAN+U+rVV10 single point (22 atoms, 54 k-points, spin-polarised): 97 s on 16 vCPUs (Intel Xeon).", "Together these used 35 vCPU-minutes."]}}